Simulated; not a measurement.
{"formula": "Y2PdPt5", "space_group": "Pbam", "property": "orbital make-up of the electronic states", "method": {"name": "r²SCAN, with Löwdin's projections of the states", "program": "our DFT code", "known_error": "In our tests on 61 crystals, our DFT code and VASP agreed within 0.05 eV on a centre and 1 point on a share nine times in ten, but another choice of orbitals often changes a share by 10 to 60% of itself, and typically moves a centre by 0.1 eV, or by 0.3 for an early metal's d and 0.7 for a metal's p."}, "notes": ["Our DFT code projects the states on free atoms' orbitals, made orthogonal by Löwdin's method, and our own script averages over energy, so counts and shares are approximate.", "A shell's centre is the mean energy of the middle 80% of its filled states, over all its element's atoms, and its marks are the means around their 10% and 90% points. Its count includes its share of the bonds, so a formally empty shell has one too.", "Energies are from the Fermi level, and states are counted down to −12 eV, or −17 for Y 4d. A shell may have gaps between its marks, so its centre is a mean and needn't be a level. Weight in a distant band can pull a mark far out, and the centre too.", "Densities of states are of both spins, and are converged to about 5%, except beside narrow peaks and in dips. Those at the Fermi level are averaged over about 0.1 eV, so beside a steep edge they take in its tail.", "The rest of the states lies in shells that aren't named, such as most elements' outer s, or in no orbital, as between the atoms. Most metals' empty p shells aren't projected on, so their neighbours' counts and shares take in part of that weight.", "The d shell of Y is wide enough to take in part of the neighbours' states, so its weight in the filled states and at the Fermi level can be too high.", "These states are calculated without spin–orbit coupling, which would split Pt 5d."], "structure": {"cell": {"a": 5.8, "b": 11.611, "c": 4.083}, "sites": [["Y", "4g", 0.2445, 0.1243, 0], ["Pd", "2b", 0, 0, 0.5], ["Pt", "2d", 0, 0.5, 0.5], ["Pt", "4g", 0.2427, 0.3741, 0], ["Pt", "4h", 0.008, 0.7503, 0.5]], "relaxed_in": "r²SCAN", "starting_structure": "a calculated one from the Alexandria database"}, "values": {"filled_shells": {"Y 4d": {"electrons_per_atom": 2.1, "centre_eV": -3.25, "lower_mark_eV": -5.4, "upper_mark_eV": -0.6}, "Pd 4d": {"electrons_per_atom": 9.3, "centre_eV": -2.73, "lower_mark_eV": -4.5, "upper_mark_eV": -1.1}, "Pt 5d": {"electrons_per_atom": 9.0, "centre_eV": -2.95, "lower_mark_eV": -4.8, "upper_mark_eV": -1.0}}, "states_at_the_fermi_level_per_eV_per_atom": 0.61, "mean_states_per_eV_per_atom_in_ranges_from_the_fermi_level": {"−1.5 to 0 eV": 0.89, "−0.3 to 0 eV": 0.89, "0 to 0.3 eV": 0.47, "0 to 1.5 eV": 0.16}, "shares_at_the_fermi_level_percent": {"Pt 5d": 63, "Y 4d": 11, "Pd 4d": 10, "the rest": 16}, "states_at_the_fermi_level_per_eV_per_atom_of_its_element": {"Y 4d": 0.28, "Pd 4d": 0.47, "Pt 5d": 0.61}}, "ground_state": {"method": "r²SCAN", "program": "our DFT code", "energy_above_hull_meV_per_atom": 1, "magnetic_order": "none"}, "notes_on_the_results": {"notes": ["Within 1.5 eV of the Fermi level the density of states, per eV and atom and averaged over about 0.1 eV, is highest (1.20) at the lower end of that range. Within 1.5 eV of the Fermi level it is lowest (0.030) at +1.40 eV."]}, "run_times": {"this_property": ["Our DFT code, r²SCAN single point with density of states (16 atoms, 162 k-points, 1,152-point k-mesh for the density of states): 1.7 min on 16 vCPUs (Intel Xeon)."]}}